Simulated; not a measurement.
{"formula": "Tl2LaTbSe4", "space_group": "P2/m", "property": "effective masses", "method": {"name": "r²SCAN+rVV10 without spin–orbit coupling or phonons, as the bare bands' conductivity masses, averaged over each edge's carriers at 300 K", "program": "Our DFT code and BoltzTraP2 26.3.1", "known_error": "We have no test with 4f electrons in the core, and in our tests against HSE06 with spin–orbit coupling, r²SCAN's mean masses were 8% off for the electrons of 12 semiconductors and 13% off for the holes of nine, which were mostly too light."}, "notes": ["A carrier's mass is the harmonic mean over directions.", "The distance to the next band is the least at one k-point, among the states within 0.1 eV of the edge.", "Spin–orbit coupling on its heavy atoms can change the masses markedly.", "Real 4f levels, which are left out, can lie within the gap, and then take the place of a band edge.", "Coordinates of k are in the reciprocal axes of the conventional cell.", "The remaining notes are on the crystal's structure and ground state.", "Tb is calculated as trivalent, with its 4f electrons held in the core, so their moment and levels are left out. Its PAW file is pslibrary's, regenerated with an added f projector that was set by agreement with VASP.", "The gap in r²SCAN+rVV10 is typically 20 to 30% too narrow, by our tests.", "The ground state's values with spin–orbit coupling are our DFT code's without it, plus the changes that VASP finds in r²SCAN, since our DFT code can't add it with our PAW files that hold 4f electrons in the core."], "values": {"electron_mass_mₑ": 0.86, "electron_masses_by_direction_mₑ": {"at 2° from a": 0.48, "along b": 0.88, "at 2° from the normal to the ab plane": 3.9}, "electron_density_of_states_mass_mₑ": 1.1, "effective_density_of_conduction_states_at_300_K_per_cm3": 3e+19, "conduction_bottom_at": "zone-boundary point k = (0.5, 0.5, −0.5)", "distance_to_the_next_conduction_band_eV": 0.14, "hole_mass_mₑ": 0.33, "hole_masses_by_direction_mₑ": {"normal to the ab plane": 0.21, "along a": 0.46, "along b": 0.46}, "hole_density_of_states_mass_mₑ": 0.34, "effective_density_of_valence_states_at_300_K_per_cm3": 4.9e+18, "valence_top_at": "zone-boundary point k = (0, 0, 0.5)", "distance_to_the_next_valence_band_eV": 0.72}, "structure": {"cell": {"a": 7.398, "b": 4.264, "c": 8.035, "beta": 107.78}, "sites": [["Tl", "1a", 0, 0, 0], ["Tl", "1e", 0.5, 0.5, 0], ["La", "1f", 0, 0.5, 0.5], ["Tb", "1g", 0.5, 0, 0.5], ["Se", "2m", 0.2486, 0, 0.7129], ["Se", "2n", 0.274, 0.5, 0.2914]], "relaxed_in": "r²SCAN+rVV10", "starting_structure": "a calculated one from the Alexandria database"}, "ground_state": {"method": "r²SCAN+rVV10", "program": "our DFT code", "energy_above_hull_meV_per_atom": 8, "magnetic_order_without_4f_moments": "none"}, "run_times": {"this_property": ["Our DFT code, r²SCAN+rVV10 single point with band energies (8 atoms, 36 k-points, bands at 64 k-points): 21 s on 4 vCPUs (Intel Xeon).", "Our DFT code, r²SCAN+rVV10 single point with band energies, 5 runs (8 atoms, 36 k-points): from 12 s (bands at 108 k-points) to 19 s (bands at 320 k-points) on 16 vCPUs (Intel Xeon), summing to 79 s.", "BoltzTraP2, band interpolation and Boltzmann transport (8 atoms, 4 bands, 677 irreducible k-points): 29 s on 4 vCPUs (Intel Xeon).", "Together these used 24 vCPU-minutes."]}}